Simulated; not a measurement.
{"formula": "MoCr22C6", "space_group": "Fm-3m", "property": "Bader charges", "method": {"name": "r²SCAN, with Bader's analysis of the density", "program": "our DFT code", "known_error": "In our tests on over 100 crystals, our DFT code's and VASP's mean charges of an element differed by 0.01 e in the median, and by about 0.3 e at most, in perchlorates, where our DFT code's match a calculation with all the electrons."}, "notes": ["Sites are numbered by element in the order of the structure's list, and are given only where an element's atoms differ by 0.05 e or more.", "A Bader charge is not an oxidation state: in a salt it's usually smaller, and in an alloy it also counts how the atoms share the space.", "Our own script averages the atoms' charges, and gives any maximum of the density on a bond between two like atoms of a non-metal or metalloid to those atoms.", "Electrons between the atoms, as in an electride, count as an atom's unless the density has a maximum there.", "The remaining notes are on the crystal's structure and ground state.", "r²SCAN puts the magnetic metals Cr, Fe and Co too low in energy beside many of their compounds, so one that has been made can seem unstable, most of all where that element is among its competing phases.", "r²SCAN can give a metal moments that are too large, or that the real one lacks, and can choose the wrong order."], "caution": "The crystal's structure or ground state is in some doubt; see the notes after the results.", "values": {"mean_charges_e": {"Mo": 0.03, "Cr": 0.46, "C": -1.71}, "charges_of_unlike_sites_e": {"Cr1": 0.42, "Cr2": 0.59, "Cr3": 0.39}, "mean_basin_volumes_Å3": {"Mo": 14.3, "Cr": 10.6, "C": 10.0}}, "structure": {"cell": {"a": 10.717}, "sites": [["Mo", "4a", 0, 0, 0], ["Cr", "8c", 0.25, 0.25, 0.25], ["Cr", "32f", 0.3826, 0.3826, 0.3826], ["Cr", "48h", 0, 0.1716, 0.1716], ["C", "24e", 0.2729, 0, 0]], "relaxed_in": "r²SCAN", "starting_structure": "a calculated one from the Materials Project"}, "ground_state": {"method": "r²SCAN", "program": "our DFT code", "energy_above_hull_meV_per_atom": 128, "magnetic_order": "antiferromagnetic"}, "notes_on_the_results": {"notes": ["The remaining notes are on the crystal's structure and ground state.", "In its magnetic order, a distortion strains the crystal by up to 0.5% and shifts atoms by up to 0.04 Å, which is averaged out in the structure that is given."]}, "run_times": {"this_property": ["Our DFT code, r²SCAN single point with Bader charges (29 atoms, 7×7×7 k-mesh, spin-polarised): 36 min on 16 vCPUs (AMD EPYC)."]}}